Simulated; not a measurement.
{"property": "adsorption energy", "adsorbate": "H2S", "adsorbate_name": "hydrogen sulfide", "adsorbate_formula": "H2S", "surface": "bare NiSi(010), in the setting Pnma, whose b is the shortest axis", "series": ["Adsorption of the hydrides of Si, P, S and Cl on bare NiSi(010), in the setting Pnma, whose b is the shortest axis, changing the element", "Adsorption of the hydrides of group 16 on bare NiSi(010), in the setting Pnma, whose b is the shortest axis, changing the element", "Adsorption of H2S and the thiols, RSH, on bare NiSi(010), in the setting Pnma, whose b is the shortest axis, changing the group R", "Adsorption of H2S on bare silicides and aluminides, changing the compound"], "definition": "The energy of the slab with one adsorbate, less those of the relaxed clean slab and the free adsorbate, so that a negative one means binding. It has no zero-point, thermal or spin–orbit term.", "method": "Plane-wave PAW DFT, with a dipole correction and Gaussian smearing of 0.2 eV, extrapolated to none. r²SCAN+rVV10 relaxed the slabs at a cutoff of 570 eV with a shifted 2×2 mesh, and their energies are single points with a shifted 3×3 mesh. rev-vdW-DF2, vdW-DF2 and RPBE each relaxed the lowest structure and its references again, with no search of its own (so a looser form may be lower in it) and with the slab scaled to its own lattice, at 510 eV (570 for vdW-DF2). The free adsorbate is in a box, at Γ with 0.01 eV of smearing. The DFT code's cutoffs are the middle of a smooth edge, and its single points have its search for lower electronic states. The slab's runs have no spin.", "slab": "The slab was cut from the bulk crystal, with 5 atomic layers. The lowest 2 are held at the bulk's places. Its cell has 40 Ni and 40 Si, and one adsorbate on one side, which is 0.89 per nm².", "search": "The learned potential PET-MAD with D3 and another learned potential proposed poses from 208 starts and 24 further moves. DFT took a few steps in 13 trials, and went on to relax 5. The search was for the whole molecule, and didn't look for its reactions, whose products may lie much lower. Starts were put in contact, so a barrier may lie between the gas and a structure here.", "known_errors": "This sort of face wasn't checked against measurements. On others r²SCAN+rVV10 mostly bound small adsorbates too strongly, with mean errors of 23% for atoms, radicals and CO on bare metals, 31% for other molecules there and 41% on bare conducting compounds. Against the RPA on its own structures, on Cu, Ru, Mo and TiN, r²SCAN+rVV10 bound molecules more strongly by 0.42 eV on average (44%, in 38 cases), and atoms and radicals by 0.45 eV (12%, in 17). rev-vdW-DF2 did so by 21% and 13%. In 70 random cases, two searches that were at least as thorough as this one differed by over 0.05 eV in five (by up to 1.2 eV, or about 50%), and in a sixth only one of them found a minimum with the molecule whole. So a lower structure is missed in a few per cent or more. In 25 cases, 1.3 to 2 times the area moved the energy by 0.02 eV on average (1%), and 0.19 at most. On ten metallic faces two more held layers moved CO's and O's energies by 0.06 eV on average (2%), and by 0.13 at most.", "notes": ["This five-layer slab takes a (1×2) distortion of up to 0.5 Å, which is calculated and not a measured one, and an adsorbate can change it.", "The energies here count from a higher, metastable form."], "adsorption_energy_eV": {"r²SCAN+rVV10": -1.12, "rev-vdW-DF2": null, "vdW-DF2": -0.12, "RPBE": -0.41}, "why_null": {"rev-vdW-DF2": "In that functional the slab distorted far from the adsorbate, so its energy isn't that of binding alone."}, "agreement": "The 3 functionals agree on the sign. They span 1.00 eV, or 89% of r²SCAN+rVV10's value.", "lower_product_from_another_start": {"about": "So in r²SCAN+rVV10 the whole adsorbate is at best metastable. The barrier to this wasn't calculated and may be high, and other products may lie lower.", "binding": "It is split into SH (bonded to the surface's Si) and H (bonded to the surface's Si). Within the adsorbate 1 S–H bond opened.", "energy_from_the_same_zero_eV": {"r²SCAN+rVV10": -2.02, "rev-vdW-DF2": null, "vdW-DF2": -1.43, "RPBE": -1.36}, "why_null": {"rev-vdW-DF2": "In that functional the slab distorted far from the adsorbate, so its energy isn't that of binding alone."}}, "in_r²SCAN+rVV10": {"geometry": {"about": "A bond here is a distance within 0.4 Å of the sum of two covalent radii, or 0.3 Å with H.", "binding": "Its S is bonded to 2 Ni of the surface. Within the slab 2 Ni–Si and 1 Si–Si bonds opened and 1 Ni–Si and 3 Si–Si bonds formed.", "bonds_to_the_surface": {"adsorbate S (which had bonds to 2 H) to surface Ni": {"ang": [2.17, 2.19], "bond_index_ICOBI": [0.3, 0.28]}}, "height_of_its_lowest_S_over_the_outermost_Ni_and_Si_ang": 1.66, "its_most_changed_bonds_free_and_adsorbed_ang": {"S–H": [[1.341, 1.356], [1.341, 1.354]]}, "angles_free_and_adsorbed_deg": {"at its bonded S": [[91.9], [94.2]]}, "largest_move_in_the_slab_but_for_H_ang": {"Si": 3.01}, "shortest_distance_to_its_periodic_images_ang": 9.31}, "parts_of_the_energy_eV": {"straining_the_slab": 0.47, "straining_the_adsorbate": 0.01, "joining_the_two_in_those_shapes": -1.6}, "rVV10's_term_within_the_whole_eV": -0.18, "bader_charges_e": {"net_on_the_adsorbate's_atoms": 0.02, "at_its_closest_bonds_before_and_after": {"adsorbate S (which had bonds to 2 H)": [0.06, -0.01], "surface Ni": [-0.28, -0.15]}}, "dipole_of_the_free_adsorbate_debye": 1.01, "work_function_clean_and_covered_eV": [4.81, 4.13], "d_band_centre_of_the_clean_site_from_the_fermi_level_eV": {"Ni": -1.93}, "vibrations": {"about": "Harmonic and unscaled. The slab is fixed but for atoms bonded to the adsorbate (unless 6.5 or more times as heavy as their partner), so some modes are partly the slab's. The zero-point change is with all of it fixed. The adsorbed list has only modes with over 12% of their kinetic energy on the adsorbate. Modes against the surface are rough, and those under 100 cm⁻¹ aren't listed.", "free_per_cm": [2717, 2702, 1202], "adsorbed_per_cm": [2541, 2531, 1196, 561, 433, 405, 309, 273, 168, 157, 143], "change_of_zero_point_energy_on_adsorption_eV": 0.1}, "other_relaxed_structures": [{"binding": "Its S is bonded to 1 Ni of the surface.", "closest_bonds": ["adsorbate S (which had bonds to 2 H) to surface Ni, 2.28 Å"], "energy_from_the_same_zero_eV": -0.84}], "structure": {"about": "In Å, from the slab's nearest atom, with z along the outward normal.", "cell_ang": [[10.179, 0.0, 0.0], [0.0, 11.095, 0.0], [0.0, 0.0, 24.0]], "adsorbate": ["S -1.11 -0.88 1.64", "H -0.67 -2.00 2.26", "H -1.25 -0.18 2.79"], "nearest_atoms_of_the_slab": ["Ni 0.00 0.00 0.00", "Ni -2.72 -1.00 0.16", "Si -1.66 -0.06 -1.66", "Si -3.80 -3.00 0.65", "Si -3.40 1.26 -0.10", "Si -0.75 2.37 -0.07", "Si 0.77 -1.87 -1.40", "Ni 2.43 -1.01 -0.14", "Si 1.87 1.26 -0.08", "Ni -2.54 -3.46 -1.49", "Ni 0.08 -4.11 -1.51"]}}, "as_the_other_functionals_relaxed_it": {"vdW-DF2": {"lattice_longer_by_percent": 4.0, "binding": "Its S is bonded to 2 Ni of the surface. Within the slab 3 Ni–Si bonds opened and 1 Ni–Si and 3 Si–Si bonds formed.", "bond_from_its_S_to_Ni_ang": 2.34, "clean_slab's_largest_move_from_r²SCAN+rVV10's_scaled_one_ang": 0.5}, "RPBE": {"lattice_longer_by_percent": 1.8, "bond_from_its_S_to_Ni_ang": 2.22}}, "orbital_levels_from_the_vacuum_eV": {"about": "An empty level within 1.2 eV of the vacuum is left out.", "r²SCAN+rVV10": {"free_adsorbate": {"highest_filled": -6.54}}}, "runs_below": "They are those on the slab with its adsorbate, and any that ran out of memory. The references' had like inputs, and are left out with their warnings. The first steps were stopped after six on purpose, which the DFT code can call a failure.", "run_times": ["relaxations with a learned potential, and not DFT (83 atoms): 15 s on one shared H100.", "search for poses with the learned potential PET-MAD-S 1.6.0 and D3 (83 atoms): 413 s on 16 vCPUs (Intel Xeon).", "r²SCAN+rVV10 first steps from several poses in the DFT code, 4 runs (83 atoms): 464 to 907 s each on 8 vCPUs (AMD EPYC, Intel Xeon).", "r²SCAN+rVV10 relaxation (83 atoms): 121 s on 8 vCPUs (AMD EPYC).", "r²SCAN+rVV10 forces at displaced structures, for vibrations, in the DFT code (83 atoms): 1,286 s on 8 vCPUs (AMD EPYC).", "r²SCAN+rVV10 single point, 3 runs (83 atoms): 218 to 616 s each on 8 vCPUs (AMD EPYC, Intel Xeon).", "rev-vdW-DF2 relaxation, 2 runs (83 atoms): 142 to 173 s each on 8 vCPUs (AMD EPYC, Intel Xeon).", "rev-vdW-DF2 single point, 2 runs (83 atoms): 62 to 126 s each on 8 vCPUs (AMD EPYC, Intel Xeon).", "vdW-DF2 relaxation, 2 runs (83 atoms): 189 to 210 s each on 8 vCPUs (AMD EPYC).", "vdW-DF2 single point, 2 runs (83 atoms): 55 to 70 s each on 8 vCPUs (AMD EPYC).", "RPBE relaxation, 2 runs (83 atoms): 91 to 96 s each on 8 vCPUs (AMD EPYC, Intel Xeon).", "RPBE single point, 2 runs (83 atoms): 118 to 125 s each on 8 vCPUs (AMD EPYC, Intel Xeon)."]}